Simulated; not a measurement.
{"formula": "DyPaN2Se", "space_group": "I4mm", "property": "relaxed structure and formation energy", "method": {"name": "r²SCAN", "program": "Our DFT code, and our DFT code for spin–orbit coupling", "known_error": "On compounds of Pa to Cm in our tests, with or without rVV10, it missed over 50 measured formation enthalpies by 0.07 to 0.08 eV per atom and 147 volumes by 2.2% on average. Its competing phases and elements may have used any of our builds. Put on one zero, their energies agreed within 0.13 meV per atom in nine of ten, but about one magnetic run in fifty ended in another state."}, "notes": ["A learned potential took the relaxation's first steps, and DFT finished it. No distortion of lower symmetry was looked for, except any that an order of spins or orbitals brings, so the crystal may be unstable against one.", "The values with spin–orbit coupling rest on a further run, with no atom moved. All the others leave it out. With Pa to Cm we haven't tested the coupling's effect on the formation energy against measurement, and it can differ much between functionals and between programs.", "The hull is built from a list of measured and predicted phases of these elements, in the same method. Most of those were relaxed by a learned potential and then loosely by DFT, which in a few left the potential's cell as it was.", "Our list of phases has no other structure of this formula, so none was compared.", "Few compounds of Pa have been made, so a missing competing phase is likelier than usual.", "Dy is calculated as trivalent, with its 4f electrons held in the core, so their moment and levels are left out. Its PAW file is pslibrary's, regenerated with an added f projector that was set by agreement with VASP.", "Protactinium has no stable isotope, so this crystal is radioactive.", "The gap in r²SCAN is typically 20 to 30% too narrow, by our tests.", "With spin–orbit coupling a gap in r²SCAN is usually too narrow, so it needn't be nearer the real one than the gap without."], "structure": {"cell": {"a": 3.884, "c": 12.131}, "sites": [["Dy", "2a", 0, 0, 0], ["Pa", "2a", 0, 0, 0.3198], ["N", "4b", 0, 0.5, 0.4002], ["Se", "2a", 0, 0, 0.6563]], "relaxed_in": "r²SCAN", "before_relaxation": {"source": "a calculated one from the Alexandria database", "space_group": "I4mm", "cell": {"a": 3.899, "c": 12.184}, "sites": [["Dy", "2a", 0, 0, 0], ["Pa", "2a", 0, 0, 0.3198], ["N", "4b", 0, 0.5, 0.4008], ["Se", "2a", 0, 0, 0.6588]]}}, "values": {"formation_energy_eV_per_atom": -2.057, "energy_above_hull_meV_per_atom": 0, "band_gap_eV": 1.92, "gap_is_direct": false, "least_direct_gap_eV": 2.04, "density_g_per_cm3": 9.08, "volume_Å3_per_atom": 18.3, "magnetic_order_without_4f_moments": "none", "formation_energy_with_spin_orbit_eV_per_atom": -2.07, "band_gap_with_spin_orbit_eV": 1.72, "least_direct_gap_with_spin_orbit_eV": 1.85, "dimensions_of_bonding": 3, "is_polar": true, "nearest_neighbours_Å": {"Pa–N": 2.17, "Dy–N": 2.29, "Dy–Se": 3.34}, "neighbours": {"Dy": "4 N at 2.29 Å and 4 Se at 3.34 Å [DyN₄Se₄ square antiprism]", "Pa": "4 N at 2.17 Å and 4 Se at 3.39 Å [PaN₄Se₄ square antiprism; 1 more Se at 4.08 Å]", "N": "2 Pa at 2.17 Å and 2 Dy at 2.29 Å", "Se": "4 Dy at 3.34 Å and 4 Pa at 3.39 Å"}, "shortest_distances_of_other_pairs_Å": {"Dy–Pa": 3.51, "Dy–Dy": 3.88, "Pa–Pa": 3.88}, "lowest_mixture_of_other_formulas": [{"formula": "Pa7N12", "space_group": "R-3", "share_of_atoms": 0.38, "formation_energy_eV_per_atom": -1.9, "structure_is_by_analogy": true}, {"formula": "Dy3NSe3", "space_group": "C2/c", "share_of_atoms": 0.28, "formation_energy_eV_per_atom": -2.153, "structure_is_by_analogy": true}, {"formula": "Dy4N2Se3", "space_group": "C2/m", "share_of_atoms": 0.18, "formation_energy_eV_per_atom": -2.125, "structure_is_by_analogy": true}, {"formula": "Pa3N4Se", "space_group": "P4/mmm", "share_of_atoms": 0.16, "formation_energy_eV_per_atom": -2.015, "structure_is_from": "Alexandria"}], "energy_above_that_mixture_meV_per_atom": -27}, "notes_on_the_results": {"notes": ["Through its 4 N and 4 Se, Dy shares faces with 4 Dy and 1 Pa, edges with 8 Pa, and corners with 4 Dy and 4 Pa. Through its 4 N and 4 Se, Pa shares faces with 1 Dy and 4 Pa, edges with 8 Dy, and corners with 4 Dy and 4 Pa.", "The formation energy is relative to hcp Dy (with weak ferromagnetic 5d moments in r²SCAN; another order or stacking of that metal may lie slightly lower), tetragonal Pa, N₂ molecules and trigonal Se.", "Formation energies here have false steps from one lanthanide to the next. The energy above the hull mostly cancels these steps. These calculations overstate the lanthanides' contraction. In our r²SCAN tests against measured cells, insulators' volumes were typically 2% too large with Pr or Nd and 1 to 2% too small with Dy to Tm, against 0.5% too large with Y, La or Lu.", "No moments survive from a start with parallel spins.", "The band gap is indirect, from Γ to the zone-boundary point k = (0, 0, 1). The least direct gap lies at Γ. Here k is in the reciprocal axes of the conventional cell.", "The earlier builds can't add it with PAW files that hold 4f electrons in the core. The two runs' gaps are 1.72 eV with the coupling and 1.92 eV without it, and the gap that is given adds that change to the ground state's own."]}, "run_times": {"relaxation_and_ground_state": ["The learned potential PET-OMat, first guess at the structure, which DFT may not use (5 atoms): 9 s on 4 vCPUs (AMD EPYC).", "Our DFT code, r²SCAN single point, 2 runs (5 atoms): 11 s (100 k-points, spin-polarised) and 15 s (400 k-points) on 4 vCPUs (Intel Xeon).", "Our DFT code, r²SCAN relaxation (5 atoms, 100 k-points, 6 steps): 11 s on 4 vCPUs (Intel Xeon).", "Our DFT code, r²SCAN single point with band energies, 4 runs (5 atoms, 100 k-points): from 7 s (bands at 11 k-points) to 12 s (bands at 65 k-points) on 4 vCPUs (Intel Xeon), summing to 40 s.", "Our DFT code, r²SCAN single point with band energies (5 atoms, 75 k-points, bands at 8 k-points): 19 s on 4 vCPUs (Intel Xeon).", "Our DFT code, r²SCAN+SOC single point with band energies (5 atoms, 75 k-points, bands at 8 k-points, with a search for the band edges over many further k-points): 57 s on 4 vCPUs (Intel Xeon).", "Together these used 11 vCPU-minutes."]}}